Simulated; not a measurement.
{"formula": "Pd3CuSb", "space_group": "P2_1/m", "property": "optical response and colour of a metal", "method": {"name": "r²SCAN", "program": "dft", "known_error": "In our tests on 21 metals, its reflectance near 633 nm missed the measured one by 4 percentage points in the median, but by 19 to 28 in copper, TiN and AuAl₂, and in an earlier test by 38 in VN."}, "notes": ["The spectrum is that of independent particles, without local fields or spin–orbit coupling. The free electrons' damping isn't calculated, but taken as 0.1 eV. The transitions between bands are smeared by 0.1 eV, and their lifetimes, which would smooth peaks and dips, are left out.", "A reflectance is a flat surface's at normal incidence, and the colour is that of its mirror reflection in daylight. They and ε are means over polarisations. The film is free-standing and has that mean ε, and the sunlight is AM1.5G. The sphere is far smaller than the wavelength, and a value for a range is a mean over photon energy.", "r²SCAN puts the filled d bands of Cu too high, so any transitions from them begin too low, in a true metal by some tenths of an eV.", "The lowest plasmon is taken as the first energy at which ε₁ rises through zero with an ε₂ under 2, or under 5 if that zero is sharp. The strongest peak of energy loss can lie far higher. Over 8 eV ε₁ often grazes zero, so the plasmon can be many eV wide, and another zero could have counted. Its energy hasn't been tested against measurement."], "values": {"unscreened_plasma_energy_of_free_electrons_eV": 4.38, "least_unscreened_plasma_energy_over_polarisations_eV": 3.75, "polarisation_of_plasmon_and_onset": "in the direction in which the crystal conducts best", "lowest_plasmon_eV": 13.57, "interband_onset_eV": null, "reflectance_percent": {"450 nm": 50, "550 nm": 57, "633 nm": 60, "650 nm": 61}, "permittivity_at_633_nm": {"ε1": -6.6, "ε2": 18}, "interband_ε2": {"0.5 eV": 89, "0.75 eV": 56, "1 eV": 34, "1.25 eV": 28, "1.5 eV": 24, "2 eV": 17, "3 eV": 9.7, "5 eV": 6.6}, "plasmonic_quality_−ε1/ε2_at_633_nm": 0.36, "colour_CIELAB": {"L*": 80, "a*": 0, "b*": 6, "C*": 6}, "sunlight_absorbed_by_an_opaque_piece_percent": 38, "daylight_through_a_10_nm_film_percent": 28, "width_of_hyperbolic_range_eV": 0.0, "absorption_of_a_small_sphere_in_water_um2_per_um3": {"400 to 700 nm": 21, "700 to 1350 nm": 5.2}, "mean_interband_ε2_from_800_to_2500_nm": 43}, "structure": {"cell": {"a": 5.275, "b": 4.342, "c": 7.166, "beta": 108.92}, "sites": [["Pd", "2e", 0.1624, 0.25, 0.4888], ["Pd", "2e", 0.3144, 0.25, 0.9216], ["Pd", "2e", 0.7275, 0.25, 0.7289], ["Cu", "2e", 0.9714, 0.25, 0.1041], ["Sb", "2e", 0.6099, 0.25, 0.3029]], "relaxed_in": "r²SCAN", "starting_structure": "a calculated one from the Alexandria database"}, "ground_state": {"method": "r²SCAN", "program": "dft", "energy_above_hull_meV_per_atom": 49, "magnetic_order": "none"}, "notes_on_the_results": {"notes": ["The free electrons' plasma energy is 4.38 eV (5.1 along b, 4.2 at 44° from a and 3.8 at 25° from c). The plasmon is given for light polarised in the direction in which the crystal conducts best. That polarisation's ε₁ first rises through zero at 3.72 eV, but with an ε₂ of 7.6 that is too damped to count as a plasmon. The lowest zero that is sharp, or has little loss, is the plasmon at 13.57 eV.", "For light polarised in the direction in which the crystal conducts best, the ε₂ of the transitions between bands is already over 1 at 0.3 eV, the lowest energy that is looked at, so no onset is given. A clear window, in which it stays under 1 just above the plasmon, is looked for only where the plasmon lies under 5 eV.", "At 633 nm, depending on the polarisation, the reflectance runs from 56 to 64%, a contrast of 7 points by the unrounded values.", "The absorption of a small sphere of it in water has no strong, clear peak between 0.5 and 5 eV, but rises to 60 μm² per μm³ by 5 eV. The sphere's plasmon needs ε₁ near −3.5 and a small ε₂.", "From 3.71 eV to 5.18 eV, ε₁ is negative for one polarisation and positive for another, and that is the widest of several such stretches. But to count as hyperbolic it has to be larger in size than ε₂ in both, and no such range is 0.05 eV wide. Within that stretch it comes nearest at 4.00 eV, where ε is −0.73 + 7.5i at 4° from c and 0.70 + 7.2i nearly perpendicular to the bc plane."]}, "run_times": {"this_property": ["r²SCAN single point with independent-particle optics (10 atoms, 384 k-points, 96-point k-mesh for the optics, 168 bands, k·p interpolation between the k-points): 3.4 min on 4 vCPUs (Intel Xeon)."]}}